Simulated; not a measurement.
{"formula": "MoS2", "space_group": "R3m", "property": "second-order optical susceptibility", "method": {"name": "r²SCAN perturbation theory to third order, for the electrons at low frequency with the ions held, on the structure from r²SCAN+rVV10", "program": "The DFT code, with our own scripts for the figures over directions", "known_error": "In our tests on CdTe, ZnGeP₂, GaAs and ZnO, whose gaps in r²SCAN are under 1.5 eV, the largest entries were 1.2, 1.2, 1.35 and 3.2 times those measured with infrared light (ZnO's by Zu et al., arXiv:2304.14532), and a smaller entry was far rougher."}, "notes": ["The response has local fields but no excitons, and keeps r²SCAN's own gap, which is about 1.2 eV on its k-mesh, though a mesh can miss the band edges.", "d is half of χ⁽²⁾, in Voigt's notation with x along a and z along c. Symmetry, and Kleinman's at low frequency, gives the entries that aren't listed, and all change sign in the inverted crystal.", "A powder's d is Kurtz and Perry's root mean square over orientations, which ignores phase matching. The largest d is a size, without its sign."], "caution": "The crystal's structure or ground state is in some doubt; see the notes after the results.", "values": {"powder_d_pm_per_V": 7.07, "largest_d_with_pump_and_harmonic_polarised_alike_pm_per_V": 12.3, "light_polarised_for_that_d": "along c", "d_pm_per_V": {"d33": -12.3, "d31": -3.07, "d22": -2.99}, "refractive_indices_for_light_polarised": {"across c": 3.85, "along c": 2.432}, "miller_ratio_pm_per_V": 0.006}, "measured": ["Measured: refractive index 4.6 (3-layer polytype, at 760 nm, in the basal plane, s-SNOM imaging of waveguide modes).", "Measured: refractive index 4.12 (3-layer polytype, at 1520 nm, in the basal plane, s-SNOM imaging of waveguide modes)."], "structure": {"cell": {"a": 3.175, "c": 18.585}, "sites": [["Mo", "3a", 0, 0, 0], ["S", "3a", 0, 0, 0.2497], ["S", "3a", 0, 0, 0.417]], "relaxed_in": "r²SCAN+rVV10", "starting_structure": "a measured one from the Crystallography Open Database"}, "ground_state": {"method": "r²SCAN+rVV10", "program": "dft", "energy_above_hull_meV_per_atom": 0, "magnetic_order": "none"}, "notes_on_the_results": {"notes": ["Miller's ratio is the powder's d over the cube of the mean linear susceptibility. The run bounds its own numerical error at 0.01 pm/V in an entry of d.", "The remaining notes are on the crystal's structure and ground state.", "At its size, the gap in r²SCAN+rVV10 is typically 20 to 40% too narrow, by our tests, and can be under half the real one."]}, "run_times": {"this_property": ["r²SCAN DFPT Raman tensors and χ⁽²⁾ with their ground state (3 atoms, 7×7×7 k-mesh, 22×22×22 k-mesh for the field's response in a reduced basis): 55 min on 16 vCPUs (AMD EPYC)."]}}